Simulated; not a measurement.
{"formula": "ZrIrPdGa", "space_group": "I-4m2", "property": "relaxed structure and formation energy", "method": {"name": "r²SCAN", "program": "dft", "known_error": "On alloys and other crystals with few anions or none in our tests, it missed measured formation enthalpies by 0.05 eV per atom and volumes by 1.5% on average. Its competing phases and elements may have used any of our builds. Put on one zero, their energies agreed within 0.13 meV per atom in nine of ten, but about one magnetic run in fifty ended in another state."}, "notes": ["A learned potential took the relaxation's first steps, and DFT finished it. No distortion of lower symmetry was looked for, except any that an order of spins or orbitals brings, so the crystal may be unstable against one.", "The values with spin–orbit coupling rest on a further run, with no atom moved. All the others leave it out.", "The hull is built from a list of measured and predicted phases of these elements, in the same method. Most of those were relaxed by a learned potential and then loosely by DFT, which in a few left the potential's cell as it was.", "In our tests the cohesive energies of 22 transition metals missed by 0.4 eV per atom on average, and a compound carries its elements' errors in proportion.", "The states at the Fermi level are averaged over about 0.1 eV.", "Our list of phases has no other structure of this formula, so none was compared."], "values": {"formation_energy_eV_per_atom": -0.794, "energy_above_hull_meV_per_atom": 64, "cohesive_energy_eV_per_atom": 5.73, "band_gap_eV": 0.0, "states_at_fermi_level_per_eV_per_atom": 0.18, "unenhanced_sommerfeld_coefficient_mJ_per_K2_per_mol_of_atoms": 0.43, "density_g_per_cm3": 11.93, "volume_Å3_per_atom": 15.99, "magnetic_order": "none", "formation_energy_with_spin_orbit_eV_per_atom": -0.786, "band_gap_with_spin_orbit_eV": 0.0, "states_at_fermi_level_with_spin_orbit_per_eV_per_atom": 0.19, "dimensions_of_bonding": 3, "is_polar": false, "nearest_neighbours_Å": {"Ir–Ga": 2.79, "Zr–Ir": 2.79, "Zr–Pd": 2.79}, "neighbours": {"Zr": "4 Ir at 2.79 Å, 4 Pd at 2.79 Å and 4 Ga at 2.91 Å [cuboctahedron]", "Ir": "4 Zr at 2.79 Å, 4 Ga at 2.79 Å and 4 Pd at 2.91 Å [cuboctahedron]", "Pd": "4 Zr at 2.79 Å, 4 Ga at 2.79 Å and 4 Ir at 2.91 Å [cuboctahedron]", "Ga": "4 Ir at 2.79 Å, 4 Pd at 2.79 Å and 4 Zr at 2.91 Å [cuboctahedron]"}, "lowest_mixture_of_other_formulas": [{"formula": "ZrIrGa", "space_group": "P-62m", "share_of_atoms": 0.462, "formation_energy_eV_per_atom": -0.932, "structure_is_by_analogy": true}, {"formula": "ZrPd3", "space_group": "P6_3/mmc", "share_of_atoms": 0.231, "formation_energy_eV_per_atom": -0.847, "structure_is_from": "the Materials Project"}, {"formula": "PdGa", "space_group": "P2_13", "share_of_atoms": 0.154, "formation_energy_eV_per_atom": -0.656, "structure_is_from": "the Materials Project"}, {"formula": "Zr2Ir5Ga", "space_group": "Pbam", "share_of_atoms": 0.154, "formation_energy_eV_per_atom": -0.852, "structure_is_by_analogy": true}], "energy_above_that_mixture_meV_per_atom": 64}, "structure": {"cell": {"a": 4.116, "c": 7.55}, "sites": [["Zr", "2a", 0, 0, 0], ["Ir", "2c", 0, 0.5, 0.25], ["Pd", "2d", 0, 0.5, 0.75], ["Ga", "2b", 0, 0, 0.5]], "relaxed_in": "r²SCAN", "before_relaxation": {"source": "a calculated one from the Alexandria database", "space_group": "I-4m2", "cell": {"a": 4.147, "c": 7.622}, "sites": [["Zr", "2a", 0, 0, 0], ["Ir", "2c", 0, 0.5, 0.25], ["Pd", "2d", 0, 0.5, 0.75], ["Ga", "2b", 0, 0, 0.5]]}}, "notes_on_the_results": {"notes": ["The formation energy is relative to ω-Zr (lower in r²SCAN than its usual form), fcc Ir, fcc Pd (ferromagnetic in r²SCAN, unlike the real metal; the moments lower that metal by about 10 meV per Pd atom) and α-Ga.", "No lower state came from starting with parallel or opposed spins.", "It has no gap, as the valence and conduction bands overlap, by at least 0.54 eV.", "With spin–orbit coupling it has no gap, as the valence and conduction bands overlap by at least 0.35 eV. Without it there is none, as they overlap by at least 0.54 eV. The two overlaps come from different k-points, so a change in them needn't all be the coupling's."]}, "run_times": {"relaxation_and_ground_state": ["The learned potential PET-MAD, first guess at the structure, which DFT may not use (4 atoms): 10 s on 4 vCPUs (Intel Xeon).", "r²SCAN single point, 7 runs: from 6 s (4 atoms, 600 k-points, light settings) to 21 s (8 atoms, 300 k-points, spin-polarised, light settings) on 4 vCPUs, summing to 75 s.", "r²SCAN single point (8 atoms, 300 k-points, spin-polarised, light settings): 13 s on 16 vCPUs (AMD EPYC).", "r²SCAN relaxation (4 atoms, 600 k-points, 7 steps): 23 s on 4 vCPUs (Intel Xeon).", "r²SCAN relaxation (4 atoms, 3,456 k-points, 4 steps): 11 s on 16 vCPUs (AMD EPYC).", "r²SCAN single point with band energies, 3 runs (4 atoms, 800 k-points): from 8 s (bands at 6 k-points) to 18 s (bands at 301 k-points) on 4 vCPUs (AMD EPYC), summing to 35 s.", "r²SCAN single point with band energies (4 atoms, 800 k-points, bands at 917 k-points): 11 s on 16 vCPUs (AMD EPYC).", "r²SCAN single point with density of states (4 atoms, 14×14×14 k-mesh): 26 s on 4 vCPUs (Intel Xeon).", "r²SCAN+SOC single point with density of states (4 atoms, 14×14×14 k-mesh): 30 s on 16 vCPUs (AMD EPYC).", "r²SCAN+SOC single point with band energies (4 atoms, 14×14×14 k-mesh, bands at 10 k-points): 19 s on 16 vCPUs (AMD EPYC).", "Together these used 34 vCPU-minutes."]}}